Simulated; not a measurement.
{"formula": "RhIr2Si2", "space_group": "P-3m1", "property": "relaxed structure and formation energy", "method": {"name": "r²SCAN", "program": "our DFT code", "known_error": "On alloys and other crystals with few anions or none in our tests, it missed measured formation enthalpies by 0.05 eV per atom and volumes by 1.5% on average. Its competing phases and elements may have used one too. Put on one zero, their energies agreed within 0.13 meV per atom in nine of ten, but about one magnetic run in fifty ended in another state."}, "notes": ["A learned potential took the relaxation's first steps, and DFT finished it. No distortion of lower symmetry was looked for, except any that an order of spins or orbitals brings, so the crystal may be unstable against one.", "The values with spin–orbit coupling rest on a further run, with no atom moved. All the others leave it out. In our tests on six compounds, our DFT code and VASP differed by 0.01 eV per atom on average in the coupling's effect on the formation energy.", "The hull is built from a list of measured and predicted phases of these elements, in the same method. Most of those were relaxed by a learned potential and then loosely by DFT, which in a few left the potential's cell as it was.", "In our tests the cohesive energies of 22 transition metals missed by 0.4 eV per atom on average, and a compound carries its elements' errors in proportion.", "The states at the Fermi level are averaged over about 0.1 eV.", "The formation energy is relative to fcc Rh, fcc Ir and diamond Si.", "Our list of phases has no other structure of this formula, so none was compared."], "structure": {"cell": {"a": 3.987, "c": 5.077}, "sites": [["Rh", "1a", 0, 0, 0], ["Ir", "2d", "1/3", "2/3", 0.3234], ["Si", "2d", "1/3", "2/3", 0.8002]], "relaxed_in": "r²SCAN", "before_relaxation": {"source": "a calculated one from the Alexandria database", "space_group": "P-3m1", "cell": {"a": 4.023, "c": 5.116}, "sites": [["Rh", "1a", 0, 0, 0], ["Ir", "2d", "1/3", "2/3", 0.3233], ["Si", "2d", "1/3", "2/3", 0.7997]]}}, "values": {"formation_energy_eV_per_atom": -0.753, "energy_above_hull_meV_per_atom": 0, "cohesive_energy_eV_per_atom": 6.56, "band_gap_eV": 0.0, "states_at_fermi_level_per_eV_per_atom": 0.2, "unenhanced_sommerfeld_coefficient_mJ_per_K2_per_mol_of_atoms": 0.46, "density_g_per_cm3": 12.91, "volume_Å3_per_atom": 13.98, "magnetic_order": "none", "formation_energy_with_spin_orbit_eV_per_atom": -0.731, "band_gap_with_spin_orbit_eV": 0.0, "states_at_fermi_level_with_spin_orbit_per_eV_per_atom": 0.19, "dimensions_of_bonding": 3, "is_polar": false, "nearest_neighbours_Å": {"Ir–Si": 2.39, "Rh–Si": 2.52}, "neighbours": {"Rh": "6 Si at 2.52 Å and 6 Ir at 2.83 Å", "Ir": "5 Si (3 at 2.39, 1 at 2.42 and 1 at 2.66 Å), 3 Rh at 2.83 Å and 3 Ir at 2.92 Å", "Si": "5 Ir (3 at 2.39, 1 at 2.42 and 1 at 2.66 Å) and 3 Rh at 2.52 Å"}, "shortest_distances_of_other_pairs_Å": {"Si–Si": 3.07, "Rh–Rh": 3.99}, "lowest_mixture_of_other_formulas": [{"formula": "Rh3Ir3Si4", "space_group": "Pm", "share_of_atoms": 0.667, "formation_energy_eV_per_atom": -0.778, "structure_is_from": "our own calculations"}, {"formula": "Ir3Si2", "space_group": "P-3m1", "share_of_atoms": 0.333, "formation_energy_eV_per_atom": -0.68, "structure_is_by_analogy": true}], "energy_above_that_mixture_meV_per_atom": -8}, "notes_on_the_results": {"notes": ["The relaxed crystal is itself among the listed phases, one from Alexandria.", "No lower state came from starting with parallel spins."]}, "run_times": {"relaxation_and_ground_state": ["The learned potential PET-MAD, first guess at the structure, which DFT may not use (5 atoms): 9 s on 4 vCPUs (AMD EPYC).", "Our DFT code, r²SCAN single point, 5 runs (5 atoms): from 6 s (525 k-points, light settings) to 10 s (1,470 k-points) on 4 vCPUs (AMD EPYC), summing to 40 s.", "Our DFT code, r²SCAN relaxation (5 atoms, 486 k-points, 5 steps): 12 s on 4 vCPUs (AMD EPYC).", "Our DFT code, r²SCAN relaxation (5 atoms, 1,470 k-points, 4 steps): 10 s on 16 vCPUs (AMD EPYC).", "Our DFT code, r²SCAN single point with band energies (5 atoms, 800 k-points, bands at 406 k-points): 21 s on 4 vCPUs (AMD EPYC).", "Our DFT code, r²SCAN single point with density of states (5 atoms, 288 k-points, 2,304-point k-mesh for the density of states): 11 s on 4 vCPUs (AMD EPYC).", "Our DFT code, r²SCAN+SOC single point with density of states (5 atoms, 288 k-points, 2,304-point k-mesh for the density of states): 10 s on 16 vCPUs (AMD EPYC).", "Together these used 12 vCPU-minutes."]}}